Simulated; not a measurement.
{"formula": "La14CSb8O7", "space_group": "P4bm", "property": "Mössbauer parameters", "of": {"nucleus": "121Sb"}, "method": {"name": "r²SCAN+rVV10", "program": "dft", "known_error": "In our tests its isomer shifts missed 16 measured ones by 0.5 mm/s on average, and its quadrupole couplings missed 83 measured ones of various elements, three of them Sb's, by 10% in the median."}, "notes": ["The parameters are for atoms at rest. Velocities are for the γ ray of 37.13 keV. The coupling is eQVzz, for the ground level's tabulated quadrupole moment Q of −543 mb (Stone, IAEA, INDC(NDS)-0833, 2021). A site's number counts its element's sites in the structure's order.", "The isomer shift is against InSb, from the density at the nucleus by a straight line that is fitted to the measured shifts of 16 sites. In our tests that line put InSb itself at +0.47 mm/s, and not at zero. How well it ranks similar crystals hasn't been tested.", "Spin–orbit coupling is left out, which can move the gradients at and beside Sb. In our tests it moved some heavy elements' by next to nothing, and Bi's in Bi₂Se₃ by over half.", "Where the asymmetry is near 1, the signs and Vzz's axis say little."], "structure": {"cell": {"a": 13.171, "c": 9.477}, "sites": [["La", "2a", 0, 0, 0], ["La", "2b", 0.5, 0, 0.0243], ["La", "4c", 0.1094, 0.6094, 0.6859], ["La", "4c", 0.2509, 0.7509, 0.0142], ["La", "8d", 0.0091, 0.7508, 0.3445], ["La", "8d", 0.115, 0.154, 0.6783], ["C", "2a", 0, 0, 0.7494], ["Sb", "2a", 0, 0, 0.373], ["Sb", "2b", 0.5, 0, 0.3846], ["Sb", "4c", 0.2588, 0.7588, 0.3718], ["Sb", "8d", 0.0013, 0.7491, 0.9862], ["O", "2b", 0.5, 0, 0.7887], ["O", "4c", 0.236, 0.736, 0.7738], ["O", "8d", 0.0289, 0.7593, 0.588]], "relaxed_in": "r²SCAN+rVV10", "starting_structure": "a calculated one from the Materials Project"}, "values": {"sites": {"Sb1": {"isomer_shift_mm_per_s": 0.92, "quadrupole_coupling_mm_per_s": -4.04, "Vzz_1e21_V_per_m2": 9.21, "asymmetry": 0, "Vzz_axis": "along c (along its bonds to C and La)"}, "Sb2": {"isomer_shift_mm_per_s": 1.27, "quadrupole_coupling_mm_per_s": -1.1, "Vzz_1e21_V_per_m2": 2.51, "asymmetry": 0.3, "Vzz_axis": "at right angles to c"}, "Sb3": {"isomer_shift_mm_per_s": 1.2, "quadrupole_coupling_mm_per_s": 1.06, "Vzz_1e21_V_per_m2": -2.43, "asymmetry": 0.57, "Vzz_axis": "at 65° to its shortest bond (to La)"}, "Sb4": {"isomer_shift_mm_per_s": 1.23, "quadrupole_coupling_mm_per_s": -0.76, "Vzz_1e21_V_per_m2": 1.72, "asymmetry": 0.9, "Vzz_axis": "at 43° to its shortest bond (to La)"}}, "mean_isomer_shift_mm_per_s": 1.19}, "ground_state": {"method": "r²SCAN+rVV10", "program": "dft", "energy_above_hull_meV_per_atom": 17, "magnetic_order": "none"}, "notes_on_the_results": {"notes": ["By Löwdin's projections, Sb1's valence shell holds 1.58 s and 3.90 p electrons, of which the p orbital along the axis of Vzz holds 1.26 electrons, and the two across it 1.32 each on average; Sb2's valence shell holds 1.57 s and 4.03 p electrons, of which the p orbital along the axis of Vzz holds 1.31 electrons, and the two across it 1.36 each on average; Sb3's valence shell holds 1.57 s and 4.00 p electrons, of which the p orbital along the axis of Vzz holds 1.35 electrons, and the two across it 1.33 each on average. These counts move charge from anions to cations, so they compare only between sites with like neighbours, and to about 0.03 electron. In our tests an imbalance of under 0.2 electron followed the gradient poorly. In a few test crystals an s electron was worth about −19 mm/s of shift, and a p electron +1."]}, "run_times": {"this_property": ["r²SCAN+rVV10 single point with electric field gradients, 2 runs (60 atoms): 2.6 min (54 k-points) and 3.0 min (72 k-points) on 16 vCPUs (AMD EPYC).", "r²SCAN+rVV10 single point (60 atoms, 54 k-points): 5.4 min on 16 vCPUs (AMD EPYC).", "Together these used 2.9 vCPU-hours."]}}